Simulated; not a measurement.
{"formula": "Ti6ON", "space_group": "P-31c", "property": "Bader charges", "method": {"name": "r²SCAN, with Bader's analysis of the density", "program": "our DFT code", "known_error": "In our tests on over 100 crystals, our DFT code's and VASP's mean charges of an element differed by 0.01 e in the median, and by about 0.3 e at most, in perchlorates, where our DFT code's match a calculation with all the electrons."}, "notes": ["A Bader charge is not an oxidation state: in a salt it's usually smaller, and in an alloy it also counts how the atoms share the space.", "Our own script averages the atoms' charges, and gives any maximum of the density on a bond between two like atoms of a non-metal or metalloid to those atoms.", "Electrons between the atoms, as in an electride, count as an atom's unless the density has a maximum there."], "structure": {"cell": {"a": 5.15, "c": 9.47}, "sites": [["Ti", "12i", 0.0071, 0.3307, 0.1195], ["O", "2c", "1/3", "2/3", 0.25], ["N", "2a", 0, 0, 0.25]], "relaxed_in": "r²SCAN", "starting_structure": "a calculated one, made by putting other elements into a structure from the Materials Project or the Crystallography Open Database and relaxing it with the learned potential PET-OMat"}, "values": {"mean_charges_e": {"Ti": 0.56, "O": -1.48, "N": -1.9}, "mean_basin_volumes_Å3": {"Ti": 14.6, "O": 9.9, "N": 11.4}}, "ground_state": {"method": "r²SCAN", "program": "our DFT code", "energy_above_hull_meV_per_atom": 15, "magnetic_order": "none"}, "run_times": {"this_property": ["Our DFT code, r²SCAN single point with Bader charges (16 atoms, 600 k-points): 22 s on 16 vCPUs (AMD EPYC)."]}}